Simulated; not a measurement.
{"formula": "CsSnI3", "space_group": "Pnma", "property": "relaxed structure and ground state", "method": {"name": "r²SCAN", "program": "VASP 6.6.1", "in_general": "The crystal is relaxed with density functional theory in VASP, a plane-wave PAW code, using r²SCAN, a meta-GGA functional, with spin. DFT starts from a learned potential's guess (PET-MAD or PET-OMat) where that lies near the starting structure, and from the starting structure too where the guess goes far. A few collinear magnetic orders are tried wherever a moment survives, and the relaxation keeps the starting symmetry unless such an order lowers it. All this is at 0 K, for perfectly ordered crystals, without zero-point energy, spin–orbit coupling, a Hubbard U or long-range dispersion forces. VASP gives the energies, forces and stresses, and our own optimiser moves the atoms and the cell, with the stress corrected for the finite cutoff.", "caveats": ["Spin–orbit coupling, which is left out, may narrow this gap. In our tests on 207 iodides, pooled over methods from PBE and r²SCAN to hybrids and G₀W₀, it took 0.2 eV off the gap in the median, and up to 0.5.", "Two forms have this group. This is the black perovskite, and the yellow form is calculated apart."]}, "structure": {"cell": {"a": 8.877, "b": 12.437, "c": 8.574}, "sites": [["Cs", "4c", 0.0607, 0.25, 0.5194], ["Sn", "4a", 0, 0, 0], ["I", "4c", -0.0016, 0.25, 0.0592], ["I", "8d", 0.2052, 0.5303, 0.2974]], "relaxed_in": "r²SCAN", "starting_structure": "a calculated one from the Materials Project", "before_relaxation": {"space_group": "Pnma", "cell": {"a": 8.678, "b": 12.624, "c": 8.73}, "sites": [["Cs", "4c", 0.005, 0.25, 0.4906], ["Sn", "4a", 0, 0, 0], ["I", "4c", 0.0004, 0.25, 0.0198], ["I", "8d", 0.2024, 0.5083, 0.2972]]}}, "values": {"volume_Å3_per_atom": 47.33, "density_g_per_cm3": 4.44, "formation_energy_eV_per_atom": -1.066, "cohesive_energy_eV_per_atom": 2.6, "band_gap_eV": 0.9, "least_direct_gap_eV": 0.9, "magnetic_order": "none"}, "notes_on_the_results": {"notes": ["Relaxed CsSnI₃: space group Pnma, 20 atoms in the primitive cell, 47.33 Å³ per atom, 4.44 g/cm³", "Neighbours: Cs has 9 I at 3.94 to 4.66 Å [1 more I at 5.04 Å]. Sn has 6 I (2 at 3.15 and 4 at 3.16 Å) [SnI₆ octahedron]. I1 has 2 Sn at 3.15 Å (161° apart) and 3 Cs (1 at 3.94, 1 at 3.99 and 1 at 4.66 Å). I2 has 2 Sn at 3.16 Å (155° apart) and 3 Cs (1 at 3.94, 1 at 4.17 and 1 at 4.18 Å).", "DFT ends in this structure both from the starting structure and from a learned potential's guess.", "Formation energy: −1.066 eV per atom, from bcc Cs (space group Im-3m), grey Sn (space group Fd-3m) and solid I₂ (space group Cmce).", "Magnetism: no moments survive from a start with parallel spins.", "Band gap (r²SCAN): 0.90 eV, direct, at Γ. Spin–orbit coupling, which is left out, may narrow this gap. In our tests on 207 iodides, pooled over methods from PBE and r²SCAN to hybrids and G₀W₀, it took 0.2 eV off the gap in the median, and up to 0.5."]}, "run_times": {"this_calculation": ["VASP, r²SCAN single point, 2 runs (20 atoms, 8 k-points, spin-polarised, light settings): 16 min each on 4 vCPUs (AMD EPYC).", "The learned potential PET-OMat, finite-difference Hessian to precondition DFT's relaxation, 3 runs (20 atoms): 9 to 18 s each on 4 vCPUs, summing to 36 s.", "VASP, r²SCAN relaxation, 3 runs (20 atoms): from 11 min (24 k-points, 3 steps) to 24 min (8 k-points, 12 steps) on 16 vCPUs, summing to 49 min.", "VASP, r²SCAN single point with band energies (20 atoms, 24 k-points, bands at 56 k-points): 28 min on 16 vCPUs (AMD EPYC).", "Together these used 23 vCPU-hours."]}}